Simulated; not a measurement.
{"formula": "CuRh2Se4", "space_group": "Fd-3m", "property": "core-level shift in X-ray photoemission", "of": {"line": "Rh 3d", "reference": "rhodium, in space group 225"}, "method": {"name": "r²SCAN without spin–orbit coupling, with a core electron lifted to the Fermi level on one atom in a supercell of 56 atoms, and the valence electrons relaxed (ΔSCF). Our own script subtracts the reference crystal's result", "program": "VASP 6.6.1", "known_error": "In our tests on 43 lines of metals it missed the measured shifts by 0.3 eV on average, and Pd's and Pt's in intermetallics were about 0.6 too high."}, "notes": ["A positive shift is a higher binding energy than the reference's. The initial-state part is from the level's depth in the ground state, and the screening part is positive where the hole is screened less well than in the reference. Satellites, vibrations and surfaces are left out.", "The level's depth is from the crystal's own cell, and the screening part from two runs of the supercell with the same settings, with the hole and without. There the hole's atom is a species of its own, and the others may have softer PAW files.", "The reference was calculated at its measured structure."], "values": {"binding_energy_from_the_fermi_level_eV": 307.34, "binding_energy_shift_eV": 0.14, "initial_state_part_eV": -0.38, "screening_part_eV": 0.51, "counted_from": "the Fermi level", "reference_counted_from": "the Fermi level"}, "structure": {"origin_choice": 2, "cell": {"a": 10.303}, "sites": [["Cu", "8a", 0.125, 0.125, 0.125], ["Rh", "16d", 0.5, 0.5, 0.5], ["Se", "32e", 0.259, 0.259, 0.259]], "relaxed_in": "r²SCAN", "starting_structure": "a calculated one from the Materials Project"}, "ground_state": {"method": "r²SCAN", "program": "our DFT code", "energy_above_hull_meV_per_atom": 0, "magnetic_order": "none"}, "run_times": {"this_property": ["VASP, r²SCAN ground state with its core levels, 2 runs: 19 s (1 atom, 25×25×25 k-mesh) and 1.8 min (14 atoms, 7×7×7 k-mesh) on 16 vCPUs.", "VASP, r²SCAN ΔSCF core-level binding energy from a ground state and a core-hole run, 2 runs: 7.0 min (27 atoms, 4×4×4 k-mesh) and 13 min (56 atoms, 3×3×3 k-mesh) on 16 vCPUs (AMD EPYC).", "Together these used 5.8 vCPU-hours.", "Its runs, timed or not, include those on its reference."]}}